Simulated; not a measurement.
{"formula": "C11H14ClN3O2S", "space_group": "P-1", "property": "refractive index and optical absorption", "method": {"name": "r²SCAN+rVV10 by independent particles, moved to HSE06's gap, without excitons, local fields, phonons or spin–orbit coupling", "program": "dft", "known_error": "In our tests on three crystals of molecules or rare-gas atoms the refractive index was 6 to 9% too high, partly because their relaxed cells are denser than the measured ones."}, "notes": ["Local fields, which are strong in a molecule or a molecular ion, would lower the index most along its bonds, and can halve the birefringence, though they hardly changed a carbonate's.", "The onsets rest on HSE06's gap, which is too narrow in such crystals, and leave out excitons, which lower a real edge and so take back much of that error, or reverse it. In our two tests, that gap lay 0.3 and 0.4 eV above the measured edge of absorption.", "The remaining notes are on the crystal's structure and ground state.", "In a crystal of molecules, the gap in r²SCAN+rVV10 was typically 35 to 45% narrower than by G₀W₀ in our tests."], "values": {"refractive_index_at_long_wavelengths": 1.8, "electronic_permittivity": 3.23, "refractive_index_at_589_nm": 1.85, "refractive_index_at_589_nm_by_polarisation": {"at 3° from b": 1.55, "at 28° from a": 1.91, "at 24° from c": 2.06}, "birefringence_at_long_wavelengths": 0.436, "birefringence_at_589_nm": 0.511, "abbe_number": 20, "onset_of_direct_absorption_at_1_per_μm_eV": 4.39, "onset_above_band_gap_eV": 0.07, "onset_of_direct_absorption_at_10_per_μm_eV": 4.43, "direct_absorption_at_589_nm_per_μm": 0, "efficiency_of_an_ideal_solar_cell_0.5_μm_thick_by_direct_absorption_percent": 0.0}, "structure": {"cell": {"a": 6.782, "b": 6.831, "c": 14.586, "alpha": 98.56, "beta": 93.57, "gamma": 111.61}, "sites": [["C", "2i", -0.0335, 0.4498, 0.2335], ["C", "2i", -0.0122, 0.4236, 0.1389], ["C", "2i", 0.1512, 0.5464, 0.2968], ["C", "2i", 0.2037, 0.0167, 0.1701], ["C", "2i", 0.1891, 0.4944, 0.1083], ["C", "2i", 0.2687, 0.0112, 0.0721], ["C", "2i", 0.357, 0.6188, 0.2686], ["C", "2i", 0.372, 0.5926, 0.1727], ["C", "2i", 0.3992, 0.1256, 0.2426], ["C", "2i", 0.4497, 0.7063, 0.4209], ["C", "2i", 0.4899, 0.2129, 0.41], ["H", "2i", 0.1539, 0.6533, 0.912], ["H", "2i", 0.1299, 0.8633, 0.6047], ["H", "2i", 0.0966, 0.103, 0.179], ["H", "2i", 0.188, 0.6034, 0.7417], ["H", "2i", 0.1159, 0.8543, 0.1816], ["H", "2i", 0.1915, 0.1001, 0.6454], ["H", "2i", 0.1295, 0.9366, 0.0188], ["H", "2i", 0.1805, 0.0865, 0.3465], ["H", "2i", 0.2048, 0.4731, 0.0344], ["H", "2i", 0.257, 0.1438, 0.5017], ["H", "2i", 0.3567, 0.173, 0.0598], ["H", "2i", 0.3719, 0.9212, 0.0615], ["H", "2i", 0.4858, 0.2894, 0.232], ["H", "2i", 0.4906, 0.9578, 0.7648], ["O", "2i", 0.0706, 0.9739, 0.6111], ["O", "2i", 0.3156, 0.7149, 0.5958], ["N", "2i", 0.3388, 0.1314, 0.3365], ["N", "2i", 0.4165, 0.2134, 0.4971], ["N", "2i", 0.4766, 0.2923, 0.6601], ["S", "2i", 0.1716, 0.5968, 0.4181], ["Cl", "2i", 0.3774, 0.3147, 0.8644]], "relaxed_in": "r²SCAN+rVV10", "starting_structure": "a measured one from the Crystallography Open Database"}, "ground_state": {"method": "r²SCAN+rVV10", "program": "dft", "energy_above_hull_meV_per_atom": 183, "magnetic_order": "none"}, "notes_on_the_results": {"notes": ["Every transition is moved up by 0.75 eV, which makes the least direct gap 4.32 eV, as in HSE06. That is also its band gap.", "The transition across r²SCAN+rVV10's least direct gap, at Γ, is forbidden or nearly so: its Kane energy 2|p|²/m is under 0.01 eV. The first transition at that point whose mean Kane energy is 1 eV or more lies 0.11 eV higher.", "Some polarisation reaches 1 per μm at 4.38 eV, and at 4.69 eV all of them do, a spread of 0.31 eV. The first polarisation lies nearly perpendicular to the ab plane and the last along b, 84° apart.", "Up to 11 eV, the mean ε₂, smoothed by 0.1 eV, has peaks of 6.6 at 4.6 eV, 1.3 at 6.2 eV, 2.1 at 7.0 eV and 2.0 at 7.8 eV.", "The remaining notes are on the crystal's structure and ground state.", "Its volume ends 8% smaller than in the measured structure from which it began. The calculation leaves out thermal and zero-point expansion."]}, "run_times": {"this_property": ["HSE06 single point with band energies (64 atoms, 12 k-points, bands at 6 k-points): 20 s on 32 vCPUs (AMD EPYC).", "r²SCAN+rVV10 single point with independent-particle optics (64 atoms, 32 k-points, 16-point k-mesh for the optics, 250 bands, k·p interpolation between the k-points): 48 s on 16 vCPUs (Intel Xeon).", "r²SCAN+rVV10 single point with independent-particle optics (64 atoms, 32 k-points, 1 k-point for the optics, 96 empty bands): 43 s on 16 vCPUs (Intel Xeon).", "Together these used 35 vCPU-minutes."]}}